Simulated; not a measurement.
{"material": "amorphous Hf₇₆La₁₉Si₅ oxide", "nominal_atomic_percent": {"Hf": 26.16, "La": 6.54, "O": 65.58, "Si": 1.72}, "how_its_cells_were_made": "The learned potential PET-MAD-S 1.6 cooled 6 melts of about 99 atoms (starting temperature 4100 to 4500 K) at 91 to 99 K/ps, with its pressure corrected to DFT's, to 45% of their starting temperature, and then to 300 K in a few ps. VASP, in r²SCAN+rVV10 without spin, then relaxed each glass's atoms and volume at 0 K. Springs kept the hot anions from pairing. So fast a quench leaves more disorder than a real glass has, and the composition may really crystallise or unmix.", "cell": "Number 2 of 6. One cell's values scatter about the glass's.", "atoms_in_the_cell": {"Hf": 26, "La": 6, "O": 65, "Si": 2}, "structure": {"method": "A learned potential's quench, last relaxed in r²SCAN+rVV10 by our DFT code.", "cubic_cell_side_angstrom": 10.794, "positions_angstrom": {"Hf": [[7.05, 10.24, 9.91], [10.39, 0.71, 4.92], [3.97, 9.68, 9.25], [7.57, 4.79, 6.73], [3.12, 9.22, 4.91], [9.27, 8.07, 5.2], [9.78, 0.4, 7.95], [0.3, 5.67, 1.08], [3.49, 5.18, 6.79], [3.53, 5.43, 2.49], [3.94, 8.81, 1.46], [7.3, 1.59, 6.02], [1.19, 5.95, 4.83], [6.51, 4.59, 1.37], [4.93, 3.13, 4.41], [0.24, 3.22, 7.18], [1.86, 0.51, 0.3], [3.15, 3.76, 9.92], [1.44, 2.86, 2.32], [8.1, 7.48, 1.42], [6.25, 9.51, 6.74], [9.57, 6.29, 8.71], [0.55, 8.59, 2.7], [10.26, 9.03, 10.32], [2.48, 6.97, 10.01], [1.14, 8.4, 7.25]], "La": [[5.83, 6.47, 9.28], [7.4, 10.7, 2.9], [9.3, 2.72, 0.02], [8.99, 3.97, 3.72], [3.22, 1.41, 7.0], [6.1, 6.88, 4.4]], "O": [[4.55, 7.21, 2.53], [3.47, 3.53, 5.78], [4.71, 2.85, 8.97], [2.46, 9.02, 2.96], [10.48, 3.89, 1.82], [3.63, 5.59, 8.87], [7.67, 3.04, 1.8], [7.66, 0.09, 7.69], [2.5, 2.55, 0.51], [8.65, 1.44, 4.16], [1.36, 8.1, 5.11], [8.7, 7.82, 9.92], [2.28, 9.92, 6.52], [2.81, 0.59, 9.32], [10.15, 7.31, 6.9], [10.43, 2.11, 8.83], [9.99, 9.88, 6.27], [10.09, 9.7, 3.78], [2.09, 3.57, 8.05], [9.12, 10.69, 9.86], [1.77, 6.22, 6.82], [7.05, 3.47, 5.1], [6.13, 8.81, 8.74], [2.88, 8.17, 8.35], [5.32, 1.83, 5.89], [9.73, 5.2, 10.43], [0.75, 1.7, 3.71], [4.35, 4.72, 0.7], [0.37, 9.86, 1.12], [4.77, 10.6, 7.66], [8.28, 5.84, 5.2], [0.52, 7.39, 9.39], [1.66, 5.08, 10.52], [3.19, 0.45, 1.81], [3.27, 5.93, 4.66], [7.08, 2.95, 7.77], [0.3, 1.59, 0.97], [7.83, 8.22, 3.31], [7.5, 8.14, 6.04], [9.51, 4.54, 7.63], [7.71, 6.24, 8.06], [6.77, 4.08, 10.12], [9.32, 1.92, 6.46], [1.51, 5.06, 2.82], [0.36, 9.81, 8.65], [6.86, 1.48, 9.99], [0.82, 1.38, 6.5], [10.48, 6.89, 3.76], [2.5, 9.3, 10.78], [3.42, 0.4, 4.47], [4.79, 8.48, 5.67], [5.48, 4.77, 3.19], [2.03, 7.01, 1.31], [0.25, 4.25, 5.34], [10.17, 7.53, 1.25], [5.04, 9.85, 2.91], [3.31, 3.35, 3.08], [5.19, 10.1, 0.07], [5.54, 5.48, 6.62], [4.28, 7.69, 10.54], [5.39, 1.6, 3.09], [7.74, 9.47, 0.89], [8.05, 5.62, 2.33], [6.58, 6.53, 0.61], [6.83, 10.61, 5.16]], "Si": [[4.22, 0.49, 3.06], [6.32, 2.79, 9.21]]}}, "density": {"method": "The volume that VASP's r²SCAN+rVV10 gave after the learned potential's quench.", "known_error": "It was 4% from the measured density (root mean square) in 45 oxide glasses and dense films.", "g_per_cm3": 8.68}, "thermal_conductivity": {"method": "Calculated by the harmonic theory of Allen and Feldman, in r²SCAN+rVV10 without spin, by our plane-wave PAW DFT code. That relaxed the cell's atoms again at its volume, to 0.003 eV/Å, and found its force constants by perturbation theory, at 500 eV and Γ. They were interpolated to 4×4×4 wavevectors, with the long-ranged forces of the Born charges. A mode's diffusivity sums its couplings to the others by the heat flux, and we gave that sum's delta function a Gaussian's standard deviation of 1.1 meV, which is four spacings of the lower half of the modes. The modes have Bose–Einstein statistics, and the structure is frozen at every temperature. Anharmonicity, the long free paths of sound waves, any electrons' heat and a film's interfaces are left out.", "known_error": "It usually reads low, and it failed its check on films. For about 55 bulk oxide glasses at room temperature, it gave a median 0.8 of the measured value, and 0.65 to 1.1 for eight in ten. About a quarter of those were measured as diffusivities, which we multiplied by our own heat capacities. For 19 oxide and nitride films the median was 0.8 too, but that range was 0.5 to 1.6, and it predicted the changes between one laboratory's films no better than assuming none. In–Zn and In–Ga–Zn oxides read 0.45 to 0.75, and no oxide of Hf or Zr could be checked. Other temperatures are nearly unchecked, and the cold values can be much lower still, as Si₃N₄'s was at 100 K.", "at_300_k_w_per_m_k": 0.828, "along_x_y_and_z_at_300_k_w_per_m_k": [0.793, 0.829, 0.862], "by_temperature_w_per_m_k": {"100 K": 0.433, "150 K": 0.584, "200 K": 0.694, "250 K": 0.773, "300 K": 0.828, "400 K": 0.896, "500 K": 0.934, "600 K": 0.956}}, "dielectric_response": {"method": "Perturbation theory in r²SCAN+rVV10 by our DFT code, on a shifted 2×2×2 mesh, with the ions' part from the harmonic modes at Γ. One soft mode can dominate that part in a cell.", "known_error": "These weren't themselves checked against measurements. In 356 oxide cells both constants were a median 2% above those of a method in VASP, whose static constant erred by about 25% against measured oxides. That one was 1.6 to 1.8 times too high for five of nine films with much La or Zr, and only 0.4 to 0.6 of the four highest measured constants, those of Nb₂O₅, SrTa₂O₆, LaLuO₃ and a bismuth borate.", "electronic_dielectric_constant": 4.31, "static_dielectric_constant": 20.9, "mean_born_charges_e": {"Hf": 4.88, "La": 4.35, "O": -2.46, "Si": 3.56}}, "run_times": ["r²SCAN+rVV10 relaxation, perturbation theory with a field and Allen–Feldman sums in our DFT code (99 atoms): 773 s on 16 vCPUs (AMD EPYC)."]}